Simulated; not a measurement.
{"formula": "RhV3S6", "space_group": "P-1", "property": "magnetic moments under pressure", "method": {"name": "r²SCAN, from cells of slightly less and more volume with the shape and atoms relaxed, at 0 K", "program": "dft", "known_error": "In our tests of r²SCAN on three strongly magnetic metals, the net moment's fall with pressure was within 12% of the measured one in two of them, but three times too small in YFe₂, and in 29 crystals whose d ln m/d ln V was 1 or more, another meta-GGA found no magnetic order in half, and typically differed by a factor of two in the rest."}, "notes": ["The remaining notes are on the crystal's structure and ground state.", "r²SCAN can give a metal moments that are too large, or that the real one lacks, and can choose the wrong order."], "caution": "The crystal's structure or ground state is in some doubt; see the notes after the results.", "values": {"log_moment_slope_with_log_volume": 0.97, "hydrostatic_bulk_modulus_GPa": 80.4}, "structure": {"cell": {"a": 5.844, "b": 5.91, "c": 6.522, "alpha": 90.22, "beta": 116.41, "gamma": 120.05}, "sites": [["Rh", "1a", 0, 0, 0], ["V", "1g", 0, 0.5, 0.5], ["V", "2i", 0.3513, 0.1745, 0.5157], ["S", "2i", 0.1584, 0.9132, 0.7462], ["S", "2i", 0.1577, 0.7457, 0.2449], ["S", "2i", 0.4986, 0.5899, 0.7507]], "relaxed_in": "r²SCAN", "starting_structure": "a calculated one from the Alexandria database"}, "ground_state": {"method": "r²SCAN", "program": "dft", "energy_above_hull_meV_per_atom": 40, "magnetic_order": "antiferromagnetic"}, "notes_on_the_results": {"notes": ["With 2% less and more volume (steps of 0.02 in ln V), and the shape and atoms relaxed, in the same magnetic order, the pressure changes by +1.68 and −1.54 GPa, which is a bulk modulus of 80.4 GPa. Each 1% of volume changes a by 0.36%, b by 0.40% and c by 0.28%, and the angles too.", "The integral of the spin density's size, which is 0.56 μB per atom, changes by −2.02% when squeezed and by +1.87% when stretched, so d ln m/d ln V is 0.97.", "The remaining notes are on the crystal's structure and ground state.", "The ground state's bands, in r²SCAN, touch or overlap only slightly, and that functional can close a real gap."]}, "run_times": {"this_property": ["r²SCAN relaxation in a fixed cell, 9 runs (20 atoms, 320 k-points, spin-polarised): from 73 s (1 step) to 4.1 min (4 steps) on 16 vCPUs (AMD EPYC), summing to 27 min."]}}